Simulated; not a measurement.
{"formula": "ZrGeTe3Se", "space_group": "Cmc2_1", "property": "electric field gradients and quadrupole couplings", "method": {"name": "r²SCAN+rVV10", "program": "dft", "known_error": "In our tests on 74 crystals, 83 quadrupole couplings of various elements lay typically 10% from the measured ones, and within 25% four times in five, though small ones can be far off."}, "notes": ["The gradients are for atoms at rest. Vzz is the tensor's principal value of largest size. A coupling is the size of eQVzz/h, for the isotope's tabulated quadrupole moment Q (Stone, IAEA, INDC(NDS)-0833, 2021). A site's number counts its element's sites in the structure's order.", "Spin–orbit coupling is left out, which can move the gradients at and beside Te. In our tests it moved some heavy elements' by next to nothing, and Bi's in Bi₂Se₃ by over half.", "The remaining notes are on the crystal's structure and ground state.", "Without spin–orbit coupling, a narrow gap in r²SCAN+rVV10 of a compound of Sb, Te, Hg or Tl can be too wide as well as too narrow.", "With spin–orbit coupling a gap in r²SCAN+rVV10 is usually too narrow, so it needn't be nearer the real one than the gap without."], "values": {"sites": {"Zr": {"Vzz_1e21_V_per_m2": -3.34, "asymmetry": 0.07, "isotope": "91Zr", "quadrupole_coupling_size_MHz": 14.2, "highest_NQR_line_MHz": 4.26}, "Ge": {"Vzz_1e21_V_per_m2": -11.9, "asymmetry": 0.11, "Vzz_axis": "towards a neighbouring Zr", "isotope": "73Ge", "quadrupole_coupling_size_MHz": 56.6, "highest_NQR_line_MHz": 9.42}, "Te1": {"Vzz_1e21_V_per_m2": -31.9, "asymmetry": 0.45}, "Te2": {"Vzz_1e21_V_per_m2": 29.5, "asymmetry": 0.16}, "Te3": {"Vzz_1e21_V_per_m2": 77.6, "asymmetry": 0.01}, "Se": {"Vzz_1e21_V_per_m2": 37.6, "asymmetry": 0.08}}}, "structure": {"cell": {"a": 3.943, "b": 15.867, "c": 11.04}, "sites": [["Zr", "4a", 0, 0.1515, 0], ["Ge", "4a", 0, 0.2718, 0.1914], ["Te", "4a", 0, 0.1178, 0.7259], ["Te", "4a", 0, 0.2189, 0.4214], ["Te", "4a", 0, 0.4861, 0.4706], ["Se", "4a", 0, 0.3985, 0.6643]], "relaxed_in": "r²SCAN+rVV10", "starting_structure": "a calculated one from the Open Quantum Materials Database"}, "ground_state": {"method": "r²SCAN+rVV10", "program": "dft", "energy_above_hull_meV_per_atom": 47, "magnetic_order": "none"}, "notes_on_the_results": {"notes": ["Among the atoms of Ge, Vzz lies along 2 different directions.", "By Löwdin's projections, Ge's p orbital along the axis of Vzz holds 0.97 electrons, and the two across it 0.74 each on average. These counts move charge from anions to cations, so they compare only between sites with like neighbours, and to about 0.03 electron. In our tests such counts followed large changes of a gradient, but not always those of about 10%."]}, "run_times": {"this_property": ["r²SCAN+rVV10 single point with electric field gradients (12 atoms, 120 k-points): 52 s on 4 vCPUs (AMD EPYC).", "r²SCAN+rVV10 single point (12 atoms, 120 k-points): 72 s on 4 vCPUs (AMD EPYC).", "Together these used 8.3 vCPU-minutes."]}}